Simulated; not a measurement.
{"formula": "Na2PmYTe4", "space_group": "P2/m", "property": "effective masses", "method": {"name": "r²SCAN+rVV10 without spin–orbit coupling or phonons, as the bare bands' conductivity masses, averaged over each edge's carriers at 300 K", "program": "Our DFT code and BoltzTraP2 26.3.1", "known_error": "We have no test with 4f electrons in the core, and in our tests against HSE06 with spin–orbit coupling, r²SCAN's mean masses were 8% off for the electrons of 12 semiconductors and 13% off for the holes of nine, which were mostly too light."}, "notes": ["A carrier's mass is the harmonic mean over directions.", "The distance to the next band is the least at one k-point, among the states within 0.1 eV of the edge.", "Spin–orbit coupling on its heavy atoms can change the masses markedly.", "Real 4f levels, which are left out, can lie within the gap, and then take the place of a band edge.", "Coordinates of k are in the reciprocal axes of the conventional cell.", "The remaining notes are on the crystal's structure and ground state.", "Pm is calculated as trivalent, with its 4f electrons held in the core, so their moment and levels are left out. Its PAW file is pslibrary's, regenerated with an added f projector that was set by agreement with VASP.", "The gap in r²SCAN+rVV10 is typically 20 to 30% too narrow, by our tests.", "With spin–orbit coupling a gap in r²SCAN+rVV10 is usually too narrow, so it needn't be nearer the real one than the gap without.", "The ground state's values with spin–orbit coupling are our DFT code's without it, plus the changes that VASP finds in r²SCAN, since our DFT code can't add it with our PAW files that hold 4f electrons in the core."], "caution": "The crystal's structure or ground state is in some doubt; see the notes after the results.", "structure": {"cell": {"a": 7.694, "b": 4.445, "c": 7.863, "beta": 109.04}, "sites": [["Na", "1a", 0, 0, 0], ["Na", "1e", 0.5, 0.5, 0], ["Pm", "1f", 0, 0.5, 0.5], ["Y", "1g", 0.5, 0, 0.5], ["Te", "2m", 0.2516, 0, 0.7402], ["Te", "2n", 0.2592, 0.5, 0.2628]], "relaxed_in": "r²SCAN+rVV10", "starting_structure": "a calculated one from the Alexandria database"}, "values": {"electron_mass_mₑ": 0.48, "electron_masses_by_direction_mₑ": {"along b": 0.41, "at 2° from a": 0.44, "at 2° from the normal to the ab plane": 0.63}, "electron_density_of_states_mass_mₑ": 1.1, "effective_density_of_conduction_states_at_300_K_per_cm3": 2.8e+19, "conduction_bottom_at": "zone-boundary point k = (0.5, 0.5, −0.5)", "distance_to_the_next_conduction_band_eV": 0.01, "hole_mass_mₑ": 0.56, "hole_masses_by_direction_mₑ": {"along a": 0.4, "along b": 0.42, "normal to the ab plane": 2.1}, "hole_density_of_states_mass_mₑ": 1.0, "effective_density_of_valence_states_at_300_K_per_cm3": 2.5e+19, "valence_top_at": "Γ", "distance_to_the_next_valence_band_eV": 0.0}, "ground_state": {"method": "r²SCAN+rVV10", "program": "our DFT code", "energy_above_hull_meV_per_atom": 2, "magnetic_order_without_4f_moments": "none"}, "notes_on_the_results": {"notes": ["The conduction band comes within 0.02 eV of its bottom at Γ too.", "The remaining notes are on the crystal's structure and ground state.", "The ground state's band edges weren't searched for again with spin–orbit coupling, so its gap with that may be too wide."]}, "run_times": {"this_property": ["Our DFT code, r²SCAN+rVV10 single point with band energies, 5 runs (8 atoms, 36 k-points): from 8 s (bands at 72 k-points) to 20 s (bands at 320 k-points) on 16 vCPUs (Intel Xeon), summing to 74 s.", "Our DFT code, r²SCAN+rVV10 single point with band energies (8 atoms, 36 k-points, bands at 47 k-points): 17 s on 4 vCPUs (Intel Xeon).", "BoltzTraP2, band interpolation and Boltzmann transport (8 atoms, 5 bands, 622 irreducible k-points): 24 s on 4 vCPUs (AMD EPYC).", "Together these used 22 vCPU-minutes."]}}